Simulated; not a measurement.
{"formula": "YCr2Al20", "space_group": "Fd-3m", "property": "surface energy and work function", "of": {"face": "(1 0 0)", "terminations": ["Y (out of YAl4), with 4 Al at 0.96 Å beneath it as cut", "2 Al, with 4 Al (out of YAl4) at 0.70 Å and 2 Al at 1.40 Å beneath it as cut"]}, "method": {"name": "r²SCAN on a slab", "program": "dft", "known_error": "In our r²SCAN tests on four faces of Fe and Ni, work functions were 0.25 to 1.0 eV too low, and Fe's mean surface energy matched measurement; other magnets' are untested."}, "notes": ["The slab was started in the crystal's magnetic order, and no other was tried at the face.", "The surface stress is rough: in our test on one face of a metal, it went from 0.8 to 1.9 N/m with the mesh and the thickness.", "The moments are sizes, for each element's outermost atoms, however deep those lie. Each is within a sphere whose radius is about 0.4 of its atom's shortest bond, so a change in that bond at the face changes the value by that alone.", "The cut isn't flat, but goes round some atoms.", "The slab's two sides differ, so its energy and stress are their means, and any pair of numbers is in the order of the terminations.", "The slab is bare and stoichiometric. A learned potential (PET-OMat) chose its cut and starting positions, from which r²SCAN relaxed it, with its middle held. A reconstruction may have been missed, and no other thickness was tried.", "The remaining notes are on the crystal's structure and ground state.", "r²SCAN puts the magnetic metals Cr, Fe and Co too low in energy beside many of their compounds, so one that has been made can seem unstable, most of all where that element is among its competing phases.", "r²SCAN can give a metal moments that are too large, or that the real one lacks, and can choose the wrong order."], "values": {"mean_surface_energy_J_per_m2": 1.13, "work_function_eV": [3.73, 4.45], "mean_tensile_surface_stress_averaged_over_directions_N_per_m": 2.5, "outer_atoms_move_out_from_slab_middle_A": [{"Y": -0.27}, {"Al": 0.02}], "moment_within_spheres_of_topmost_atoms_μB": [{"Cr": 2.54}, {"Cr": 1.51}], "their_moment_within_spheres_in_the_crystal_μB": [{"Cr": 1.74}, {"Cr": 1.74}]}, "structure": {"origin_choice": 2, "cell": {"a": 14.351}, "sites": [["Y", "8a", 0.125, 0.125, 0.125], ["Cr", "16d", 0.5, 0.5, 0.5], ["Al", "16c", 0, 0, 0], ["Al", "48f", 0.4885, 0.125, 0.125], ["Al", "96g", 0.0584, 0.0584, 0.3264]], "relaxed_in": "r²SCAN", "starting_structure": "a calculated one from the Materials Project", "slab": {"atoms": 92, "thickness_A": 14.4, "surface_cell": {"a": 10.15, "b": 10.15, "gamma": 90.0}}}, "ground_state": {"method": "r²SCAN", "program": "dft", "energy_above_hull_meV_per_atom": 10, "magnetic_order": "ferromagnetic"}, "notes_on_the_results": {"notes": ["The cut breaks 36.9 Al–Al (2.69 to 3.08 Å), 9.7 Y–Al (3.11 to 3.19 Å) and 5.8 Cr–Al (2.54 to 2.76 Å) bonds per nm², for the two new faces together.", "Another cut of this face gives 1.11 J/m², as the mean of its two sides."]}, "run_times": {"this_property": ["The learned potential PET-OMat, first guess at the structure, which DFT may not use (46 atoms): 7 s on 4 vCPUs (AMD EPYC).", "The learned potential PET-OMat, screening and relaxations of candidate slabs, 5 runs: from 9 s (at most 96 atoms) to 2.7 min (at most 200 atoms, 5 faces) on 16 vCPUs, summing to 7.0 min.", "r²SCAN relaxation in a fixed cell, 6 runs (spin-polarised, cell with vacuum, 5 steps): from 2.0 min (92 atoms, 16 k-points) to 8.4 min (138 atoms, 12 k-points) on 16 vCPUs (AMD EPYC), summing to 25 min.", "r²SCAN single point, 8 runs (spin-polarised): from 1.9 min (46 atoms, 288 k-points) to 6.2 min (138 atoms, 24 k-points, cell with vacuum) on 16 vCPUs (AMD EPYC), summing to 26 min.", "r²SCAN single point (138 atoms, 24 k-points, spin-polarised, cell with vacuum): 5.1 min on 32 vCPUs (AMD EPYC).", "Together these used 18 vCPU-hours.", "These runs were for 6 cuts of its faces together."]}}